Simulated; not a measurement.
{"property": "XPS core-level shifts at a defect", "host": "bixbyite In₂O₃", "formula": "In2O3", "space_group": "Ia-3", "defect": "C on a site of O next to Ge on a site of In", "symbol": "C_O–Ge_In(+3)", "charge": 3, "series": ["Core-level shifts of Ge in bixbyite In₂O₃", "Core-level shifts of the host's atoms around a guest on a site of O next to Ge on a site of In in bixbyite In₂O₃"], "method": "Every value is calculated by DFT, and not measured, in the plane-wave PAW program VASP 6.6.1. The cell has 160 sites, on a lattice from r²SCAN in our DFT code, with one mean-value k-point, a cutoff of 410 eV, a finer grid for the density than usual and the PAW files C, Ge_d_GW, In_d and O. The start is the lowest state of this charge in an earlier search of many sites, shapes and spins, in r²SCAN and HSE06. Its relaxation is in the meta-GGA r²SCAN, as a closed shell. That state's bonds, charges and core levels are used to choose at most three atoms, within 5.5 Å of the defect. On that structure, r²SCAN, the screened hybrid HSE06 and the GGA PBEsol give each one's binding energy as the difference of two total energies (ΔSCF), without and with a whole core hole. Its electron leaves the cell, the valence electrons relax, and the atoms and the other core electrons are held. The hole has no spin, and there is no spin–orbit coupling. Such an energy holds a constant of the PAW file, so only its shift is given, from a reference in the same supercell. Our own code aligns each cell with the perfect one by its far atoms' core levels, and takes out the potential of a charged defect's images, as Kumagai and Oba's point charges (Phys. Rev. B 89, 195205) in the crystal's calculated static permittivity. Bader charges are from critic2, with the smooth valence density summed in the whole density's basins, so they can differ from all-electron ones. The warm-ups start from neutral atoms' density, which in a charged cell draws a harmless warning from VASP's mixer (BRMIX).", "definitions": "A positive shift is to a higher binding energy. It's that between two peaks of one sample, with one Fermi level, in the limit of few defects. A defect that moves the Fermi level also moves all the peaks together, which isn't counted. A charged defect's own potential is counted, with no screening by free carriers or by a nearby defect of the other sign. The initial-state part is from the Kohn–Sham core level in the ground state, and the screening part is the rest, which is negative where the electrons screen the hole better than at the reference. The final state is the one that an SCF with a closed shell reached, and there are no satellites, widths or intensities. Few atoms lie beside a dilute defect, so a shift doesn't show that its peak could be seen. A small v is a vacancy.", "lab_check": "This method missed its lab check, whose mark was a mean miss of 25%. On 36 shifts of a host's atom with one or two known bonds changed, r²SCAN's mean miss was 0.63 eV, or 56% of the measured shifts' mean size (59% in HSE06 and 52% in PBEsol). Of the 34 that were measured at 0.3 eV or more, it gave 33 the right sign and 1 almost no shift, but it gave the smaller shift of Si–H in silicon the wrong sign. All are lines of O, C, Si, Ge or As, so no metal's line was checked, and none was measured at a lone defect in a bulk crystal. They are of the same bond at a surface, at an interface or in a film, where its strain, screening and charge differ. Our shift was too large in 13 of the 14 where our defect was charged (mostly O–H), and too small in 15 of the 22 where it was neutral. On 6 shifts between two forms of a guest, mostly in heavily doped or implanted samples, r²SCAN's mean miss was 2.55 eV (89%), with every sign right. Most of that miss is from two shifts in SiO₂ between forms of opposite charge, which it made about 2.5 times too large.", "known_error": "In our tests in r²SCAN, a cell about twice as large moved 35 shifts at 16 charged defects by a mean 0.02 eV (1.5% of their mean size) and at most 0.08, and 12 shifts at 6 neutral ones by a mean 0.04 eV (6%) and at most 0.15, at a deep defect in silicon. A cutoff of 600 eV with harder PAW files for the light elements moved 20 shifts by a mean 0.01 eV (0.7%). Like atoms' core levels in the perfect cells differ by up to 0.04 eV, and mostly by under 0.01, so a shift of under 0.1 eV means little. Searching 61 defects again, with three times the random moves, found a lower state at 7 of their 183 stable charges (4%).", "lines": [{"line": "C 1s", "atom": "C1", "which": "the defect's own C", "neighbours_in_r²SCAN": "2 O at 1.29 to 1.30 Å and 1 Ge at 1.96 Å", "Bader_charge_in_r²SCAN_e": 1.27, "against": "the line of C_O(+2) in the same crystal", "no_value": {"r²SCAN": "Its reference gave no value. With the core hole, the electrons didn't pass our tests of convergence."}}, {"line": "Ge 2p", "atom": "Ge2", "which": "the defect's own Ge", "neighbours_in_r²SCAN": "2 O at 1.89 to 1.91 Å and 1 C at 1.96 Å", "Bader_charge_in_r²SCAN_e": 1.22, "against": "the line of Ge_In(+1) in the same crystal", "shift_eV": {"r²SCAN": -0.3, "HSE06": -0.3, "PBEsol": -0.24}, "agreement_between_methods": "The three methods agree on the sign. They span 0.06 eV, or 21% of their mean size.", "parts_in_r²SCAN_eV": {"initial_state": 0.13, "screening": -0.43}, "alignment_and_images_included_in_r²SCAN_eV": 0.59, "reference_sites_in_r²SCAN": [{"neighbours": "6 O at 1.95 Å", "Bader_charge_e": 2.45}]}, {"line": "O 1s", "atom": "O4", "which": "the O whose bonds the defect changes most, or one of several such, which is on or near a site of its own, 1.3 Å from the nearest part of the defect", "neighbours_in_r²SCAN": "1 C at 1.30 Å and 1 In at 2.19 Å", "Bader_charge_in_r²SCAN_e": -1.26, "against": "the line of O in the perfect crystal", "shift_eV": {"r²SCAN": 3.86, "HSE06": 3.94, "PBEsol": 3.63}, "agreement_between_methods": "The three methods agree on the sign. They span 0.31 eV, or 8% of their mean size.", "parts_in_r²SCAN_eV": {"initial_state": 3.29, "screening": 0.57}, "alignment_and_images_included_in_r²SCAN_eV": 0.78, "reference_sites_in_r²SCAN": [{"neighbours": "4 In at 2.13 to 2.23 Å", "Bader_charge_e": -1.29}]}], "structure_in_r²SCAN": {"shape": "One C lies between the sites, with 2 O at 1.29 to 1.30 Å and 1 Ge at 1.96 Å. One Ge lies 0.94 Å from a 6-fold site of In, with 2 O at 1.89 to 1.91 Å and 1 C at 1.96 Å. A 4-fold site of O is empty, 2.91 Å from the C and 1.68 Å from the Ge. Those two atoms are 1.96 Å apart. The site of In that holds Ge is of kind 2 of 2, which has 6 O at 2.13 to 2.23 Å in the perfect crystal.", "largest_force_eV_per_Å": 0.02, "triplet_above_the_closed_shell_at_this_structure_and_k_point_eV": 2.22, "nearest_and_most_shifted_atoms": {"columns": "atom, x, y and z (Å from the defect's middle), Bader charge (e), and initial-state shift (eV; C 1s, Ge 2p, In 3d and O 1s) from its own site in the perfect crystal, or for one of the defect's own atoms from its reference", "rows": ["C1 -1.105 -0.129 -1.088 +1.27 +0.58", "Ge2 0.365 -0.629 0.109 +1.22 +0.13", "O3 -1.556 1.051 -1.328 -1.29 +3.16", "O4 -1.686 -1.121 -1.689 -1.26 +3.29", "O5 1.037 -1.872 -1.139 -1.27 +1.61", "O6 -1.040 -1.586 0.987 -1.29 +1.38", "In7 2.343 -0.101 2.316 +1.84 +1.01", "In8 -0.292 2.288 2.387 +1.87 +1.32", "In9 2.054 2.265 -0.322 +1.88 +1.07", "O10 1.231 0.890 -1.727 -1.25 +0.99", "O11 1.096 1.197 3.570 -1.27 +1.19", "In12 -2.970 0.102 -2.973 +1.92 +1.22", "O13 3.389 1.177 0.878 -1.27 +1.10", "O14 1.166 3.396 1.296 -1.27 +1.26", "In15 -0.094 2.183 -2.857 +1.94 +1.24", "O16 -1.226 0.770 -4.063 -1.28 +1.11", "In17 -0.130 -2.910 -2.725 +1.93 +1.38"]}, "references": {"C_O(+2)": "One C lies between the sites, with 2 O at 1.28 to 1.31 Å and 2 In at 2.21 to 2.59 Å. A 4-fold site of O is empty, 2.30 Å from the C. Of the host's other atoms, these have drawn apart: In–O from 2.23 to 3.12 Å and O–In from 2.18 to 2.91 Å.", "Ge_In(+1)": "One Ge lies on a 6-fold site of In, with 6 O at 1.95 Å. The site of In that holds Ge is of kind 1 of 2, which has 6 O at 2.18 Å in the perfect crystal."}, "primitive_cell_Å": ["5.0785 5.0785 5.0785", "5.0785 -5.0785 -5.0785", "-5.0785 5.0785 -5.0785"], "supercell_matrix": [[-1, 1, 0], [-1, -1, -2], [-1, -2, -1]], "nearest_image_Å": 14.4}, "run_times": ["r²SCAN relaxation in VASP, with core levels and a triplet's single point, 3 runs (160 atoms): 873 to 3,617 s each on 16 vCPUs (AMD EPYC, Intel Xeon).", "r²SCAN relaxation of the perfect cell in VASP, with core levels (160 atoms): 517 s on 16 vCPUs (AMD EPYC).", "r²SCAN single point in VASP, and its Bader charges in critic2, 4 runs (160 atoms): 509 to 1,088 s each on 16 vCPUs (AMD EPYC, Intel Xeon).", "r²SCAN single points without a core hole and with each, in VASP, from a semilocal warm-up, 4 runs (160 atoms): 1,294 to 4,138 s each on 16 vCPUs (AMD EPYC, Intel Xeon).", "r²SCAN single points without a core hole and with each, in VASP, from a semilocal warm-up (160 atoms): 4,746 s on 32 vCPUs (AMD EPYC).", "HSE06 single point without a core hole, in VASP, from a semilocal warm-up, 3 runs (160 atoms): 2,086 to 2,652 s each on 16 vCPUs (AMD EPYC, Intel Xeon).", "HSE06 single point with a core hole, in VASP, from a semilocal warm-up, 4 runs (160 atoms): 1,771 to 2,434 s each on 16 vCPUs (AMD EPYC, Intel Xeon).", "PBEsol single points without a core hole and with each, in VASP, from a semilocal warm-up, 3 runs (160 atoms): 337 to 1,523 s each on 16 vCPUs (AMD EPYC, Intel Xeon).", "PBEsol single point without a core hole, in VASP, from a semilocal warm-up (160 atoms): 293 s on 16 vCPUs (Intel Xeon)."]}